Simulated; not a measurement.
{"formula": "K3Zn2F7", "space_group": "I4/mmm", "property": "point defect", "of": {"defect": "Al on Zn's site"}, "method": {"name": "r²SCAN supercell at one k-point, searched from several starting structures in PBEsol, corrected for its size, and set against HSE06's band edges", "program": "VASP 6.6.1, with our DFT code for the band edges and the permittivity, and pydefect 0.10.1 for the correction"}, "notes": ["Charges from +1 to −1 were calculated, in a supercell of 108 atoms whose images lie 12.1 Å apart. There, at one mean-value k-point, away from Γ, VASP relaxed ten defect structures with PBEsol, and then, with r²SCAN, the best at each charge that the defect held. A relaxation stops, often at its first step in the second functional, once it is predicted to gain under 4 meV more in the first or 8 meV in the second, and that gain is counted. One that runs out of steps may have up to 50 meV left. The size correction (after Kumagai and Oba) uses a static permittivity of 5.9 to 8.2 by axis.", "The remaining notes are on the crystal's structure and ground state.", "The gap of a halide in r²SCAN is typically 25 to 35% too narrow, by our tests."], "caution": "Some of these results are doubtful; see the notes after them.", "values": {"host_band_gap_eV": 6.63, "stable_charges": [1, 0], "further_charges_may_be_stable": true, "transition_levels": [{"charges": "+1/0", "above_valence_band_eV": null, "below_conduction_band_eV": null}], "formation_energy_with_fermi_level_at_valence_band_top_eV": {"+1": -3.87, "0": null}, "formation_energy_with_fermi_level_in_mid_gap_eV": -0.55, "growth_for_these_energies": {"favours_the_defect": "most", "chemical_potentials_from_elements_at_0_K_eV": {"Al": -4.19, "Zn": 0.0}, "in_equilibrium_with": ["elemental Zn", "solid K₄Zn₃F₁₀ from Alexandria", "solid K₃AlF₆ from the Materials Project"]}, "unpaired_electrons": {"+1": 0, "0": 1}}, "structure": {"cell": {"a": 4.05, "c": 21.085}, "sites": [["K", "2a", 0, 0, 0], ["K", "4e", 0, 0, 0.1844], ["Zn", "4e", 0, 0, 0.4035], ["F", "2b", 0, 0, 0.5], ["F", "4e", 0, 0, 0.3083], ["F", "8g", 0, 0.5, 0.0949]], "relaxed_in": "r²SCAN", "starting_structure": "a measured one from the Crystallography Open Database"}, "ground_state": {"method": "r²SCAN", "program": "our DFT code", "energy_above_hull_meV_per_atom": 0, "magnetic_order": "none"}, "notes_on_the_results": {"notes": ["Aligned by the mean electrostatic potential, HSE06's valence-band top lies 1.32 eV below r²SCAN's, and its conduction-band bottom 0.42 eV above r²SCAN's, whose gap is 4.89 eV with the supercell's settings. Unless it is said below, a deep level stays put while those edges move, so its depth changes by that edge's shift.", "It isn't known whether the defect can turn negative.", "At a charge of +1, it has 6 F at 1.82 Å, where Zn had 6 F at 2.01 to 2.04 Å. At a charge of 0 the defect has the localised electron. 51% of its orbital is on one Zn, with 8% on one F nearby. The Zn's 6 bonds to F, of 1.99 to 2.20 Å, lengthen by between 0.07 and 0.26 Å.", "The following capture's numbers are only for information, and aren't settled, since the energy of one of its two charges isn't. At a charge of 0 the defect can capture a hole from the valence-band top, which frees 5.89 eV. The atoms then move, by 3.7 amu^½ Å in mass-weighted distance, and give 2.08 eV to phonons, so the emission peaks at 3.81 eV. Of that relaxation, 0.51 eV is the correction for the cell's size, mostly for the ions' polarisation beyond it. The motion and its forces are only those within the cell. By the forces that set off that motion, the phonons' mean energy is 48 meV, and so the Huang–Rhys factor is 43. That makes the band 0.74 eV wide at half its height in the cold, and 0.87 eV at 300 K. The two states' parabolas cross 1.7 eV up, which is the classical barrier to capture without light. Any error in HSE06's gap passes into these energies.", "At a charge of −1 the extra electrons spread widely from each of the search's usual starting structures that settled in PBEsol, whose conduction band lies too low. So four distorted starting structures were relaxed again at a k-point where that band lies 0.63 eV higher. None gave a settled structure with those electrons localised in the gap. A DX centre isn't ruled out.", "At a charge of 0 the electron is loosely trapped. In our tests such ones came out up to 1.1 eV deeper than in HSE06, so that charge's energy and levels aren't settled.", "These numbers aren't settled, and are only for information. With the Fermi level at the valence-band top, the formation energy came out at 2.02 eV at a charge of 0. A localised carrier's energy is from an orbital of the distorted cell without it, and moves with its band edge from r²SCAN to HSE06. Counted from the valence-band top, the runs put the level (+1/0) at 5.89 eV.", "F₂ is taken as no richer than at 1000 K and 1 bar, and all else is at 0 K. With the Fermi level less than 3.87 eV above the valence-band top its energy is below zero, so it would form until it had pushed the Fermi level back.", "Only the nearest neighbours are listed, so longer bonds may be left out. HSE06 often makes so wide a gap too narrow, by a few tenths of an eV or, in the widest, by over 2 eV, so levels may lie further from one edge or both than is given, and one just inside the true gap may be missed. The edges' error also passes into the formation energies of charged states, and of those with a shallow or localised carrier."], "on_the_method": {"known_error": "Twenty donors' levels were 0.15 eV from measured ones on average, but the seven deeper than 0.1 eV were 0.4 off and the worst 1.4; formation energies were 0.5 eV off for Schottky and Frenkel pairs, nearly all in halides, and a like calculation of neutral oxygen vacancies was 0.8 eV off."}}, "run_times": {"this_property": ["Our DFT code, r²SCAN single point (12 atoms, 64 k-points): 5 s on 4 vCPUs (Intel Xeon 6975P-C).", "Our DFT code, HSE06 single point with band energies (12 atoms, 49 k-points, bands at 2 k-points): 28 s on 16 vCPUs (AMD EPYC).", "Our DFT code, r²SCAN single point with band energies (12 atoms, 147 k-points, bands at 4 k-points): 5 s on 4 vCPUs (Intel Xeon 6975P-C).", "Our DFT code, r²SCAN DFPT Γ-point phonons, permittivity and Born charges with their ground state (12 atoms, 64 k-points, further k-points of its own for the field's response): 53 s on 4 vCPUs (Intel Xeon 6975P-C).", "pydefect, finite-size charge corrections, 12 runs: 3 to 4 s each on 4 vCPUs (AMD EPYC), summing to 38 s.", "Its runs, timed or not, include those on the perfect crystal, and any on an element, but not those behind its hull of competing phases."]}}